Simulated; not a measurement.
{"formula": "Hf2TaNbGe2", "space_group": "Immm", "property": "orbital make-up of the electronic states", "method": {"name": "r²SCAN, with Löwdin's projections of the states", "program": "our DFT code", "known_error": "In our tests on 61 crystals, our DFT code and VASP agreed within 0.05 eV on a centre and 1 point on a share nine times in ten, but another choice of orbitals often changes a share by 10 to 60% of itself, and typically moves a centre by 0.1 eV, or by 0.3 for an early metal's d and 0.7 for a metal's p."}, "notes": ["Our DFT code projects the states on free atoms' orbitals, made orthogonal by Löwdin's method, and our own script averages over energy, so counts and shares are approximate.", "A shell's centre is the mean energy of the middle 80% of its filled states, over all its element's atoms, and its marks are the means around their 10% and 90% points. Its count includes its share of the bonds, so a formally empty shell has one too.", "Energies are from the Fermi level, and states are counted down to −17 eV. A shell may have gaps between its marks, so its centre is a mean and needn't be a level. Weight in a distant band can pull a mark far out, and the centre too.", "Densities of states are of both spins, and are converged to about 5%, except beside narrow peaks and in dips. Those at the Fermi level are averaged over about 0.1 eV, so beside a steep edge they take in its tail.", "The rest of the states lies in shells that aren't named, such as most elements' outer s, or in no orbital, as between the atoms. Most metals' empty p shells aren't projected on, so their neighbours' counts and shares take in part of that weight.", "These states are calculated without spin–orbit coupling, which would split Hf 5d and Ta 5d."], "structure": {"cell": {"a": 3.825, "b": 3.879, "c": 14.748}, "sites": [["Hf", "4i", 0, 0, 0.3235], ["Ta", "2b", 0, 0.5, 0.5], ["Nb", "2d", 0.5, 0, 0.5], ["Ge", "4i", 0, 0, 0.136]], "relaxed_in": "r²SCAN", "starting_structure": "a calculated one from the Open Quantum Materials Database"}, "values": {"filled_shells": {"Hf 5d": {"electrons_per_atom": 3.1, "centre_eV": -2.1, "lower_mark_eV": -6.4, "upper_mark_eV": -0.4}, "Ta 5d": {"electrons_per_atom": 4.0, "centre_eV": -2.21, "lower_mark_eV": -5.3, "upper_mark_eV": -0.5}, "Nb 4d": {"electrons_per_atom": 4.4, "centre_eV": -2.18, "lower_mark_eV": -5.1, "upper_mark_eV": -0.5}, "Ge 4s": {"electrons_per_atom": 1.3, "centre_eV": -9.4, "lower_mark_eV": -10.3, "upper_mark_eV": -6.6}, "Ge 4p": {"electrons_per_atom": 3.1, "centre_eV": -3.27, "lower_mark_eV": -5.3, "upper_mark_eV": -1.5}}, "states_at_the_fermi_level_per_eV_per_atom": 0.37, "mean_states_per_eV_per_atom_in_ranges_from_the_fermi_level": {"−1.5 to 0 eV": 0.74, "−0.3 to 0 eV": 0.53, "0 to 0.3 eV": 0.32, "0 to 1.5 eV": 0.39}, "shares_at_the_fermi_level_percent": {"Hf 5d": 40, "Ta 5d": 24, "Nb 4d": 21, "Ge 4p": 9, "the rest": 5}, "states_at_the_fermi_level_per_eV_per_atom_of_its_element": {"Hf 5d": 0.45, "Ta 5d": 0.53, "Nb 4d": 0.46, "Ge 4s": 0.004, "Ge 4p": 0.099}}, "ground_state": {"method": "r²SCAN", "program": "our DFT code", "energy_above_hull_meV_per_atom": 8, "magnetic_order": "none"}, "notes_on_the_results": {"notes": ["Within 1.5 eV of the Fermi level the density of states, per eV and atom and averaged over about 0.1 eV, is highest (0.89) at −1.30 eV. Within 1.5 eV of the Fermi level it is lowest (0.21) at +0.40 eV."]}, "run_times": {"this_property": ["Our DFT code, r²SCAN single point with density of states (6 atoms, 10×10×10 k-mesh, 18×18×18 k-mesh for the density of states): 33 s on 16 vCPUs (AMD EPYC)."]}}